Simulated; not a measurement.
{"formula": "ScTiTa2C4", "space_group": "P2/m", "property": "electric field gradients and quadrupole couplings", "method": {"name": "r²SCAN", "program": "dft", "known_error": "In our tests on 74 crystals, 83 quadrupole couplings of various elements lay typically 10% from the measured ones, and within 25% four times in five, though small ones can be far off."}, "notes": ["The gradients are for atoms at rest. Vzz is the tensor's principal value of largest size. A coupling is the size of eQVzz/h, for the isotope's tabulated quadrupole moment Q (Stone, IAEA, INDC(NDS)-0833, 2021). A site's number counts its element's sites in the structure's order.", "Spin–orbit coupling is left out, which can move the gradients at and beside Ta. In our tests it moved some heavy elements' by next to nothing, and Bi's in Bi₂Se₃ by over half."], "caution": "Some of these results are doubtful; see the notes after them.", "values": {"sites": {"Sc": {"Vzz_1e21_V_per_m2": 0.35, "asymmetry": 0.66, "Vzz_axis": "at 59° to its shortest bond (to C)", "isotope": "45Sc", "quadrupole_coupling_size_MHz": 1.87, "highest_NQR_line_MHz": 0.382}, "Ti": {"Vzz_1e21_V_per_m2": 0.89, "asymmetry": 0.97, "isotope": "49Ti", "quadrupole_coupling_size_MHz": 5.32, "highest_NQR_line_MHz": 1.02}, "Ta1": {"Vzz_1e21_V_per_m2": -5.69, "asymmetry": 0.03, "isotope": "181Ta", "quadrupole_coupling_size_MHz": 436, "highest_NQR_line_MHz": 93.4}, "Ta2": {"Vzz_1e21_V_per_m2": -4.86, "asymmetry": 0.47, "isotope": "181Ta", "quadrupole_coupling_size_MHz": 373, "highest_NQR_line_MHz": 78.1}, "C1": {"Vzz_1e21_V_per_m2": -0.25, "asymmetry": 0.29}, "C2": {"Vzz_1e21_V_per_m2": 0.27, "asymmetry": 0.24}}}, "structure": {"cell": {"a": 5.468, "b": 3.154, "c": 5.477, "beta": 109.35}, "sites": [["Sc", "1a", 0, 0, 0], ["Ti", "1e", 0.5, 0.5, 0], ["Ta", "1f", 0, 0.5, 0.5], ["Ta", "1g", 0.5, 0, 0.5], ["C", "2m", 0.2543, 0, 0.747], ["C", "2n", 0.2588, 0.5, 0.259]], "relaxed_in": "r²SCAN", "starting_structure": "a calculated one from the Alexandria database"}, "ground_state": {"method": "r²SCAN", "program": "dft", "energy_above_hull_meV_per_atom": 14, "magnetic_order": "none"}, "notes_on_the_results": {"notes": ["At Ti, Ta1, Ta2, C1 and C2, a coarser mesh of k-points may change the gradient by up to a quarter, or by 0.04 × 10²¹ V/m² where it is small.", "Where the asymmetry is near 1, Vzz's sign and axis say little."]}, "run_times": {"this_property": ["r²SCAN single point with electric field gradients, 2 runs (8 atoms): 12 s (1,920 k-points) and 22 s (4,290 k-points) on 16 vCPUs (AMD EPYC)."]}}